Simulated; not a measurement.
{"formula": "Ca2SiF8", "space_group": "C2/m", "property": "effective masses", "method": {"name": "r²SCAN without spin–orbit coupling or phonons, as the bare bands' conductivity masses, averaged over each edge's carriers at 300 K", "program": "The DFT code and BoltzTraP2 26.3.1", "known_error": "We have no test on bands as narrow as its holes', whose masses depend strongly on the functional, and whose real carriers often hop as small polarons, while in our tests the electrons' masses of 12 semiconductors were 8% off HSE06's."}, "notes": ["A carrier's mass is the harmonic mean over directions.", "The distance to the next band is the least at one k-point, among the states within 0.1 eV of the edge.", "Values are capped at 50 mₑ. A heavier mass is only rough, and the interpolation's noise can make it far too light.", "The remaining notes are on the crystal's structure and ground state.", "The gap of a halide in r²SCAN is typically 25 to 35% too narrow, by our tests."], "values": {"electron_mass_mₑ": 0.6, "electron_masses_by_direction_mₑ": {"along b": 0.5, "at 21° from [101]": 0.63, "at 19° from [10−1]": 0.72}, "electron_density_of_states_mass_mₑ": 0.6, "effective_density_of_conduction_states_at_300_K_per_cm3": 1.2e+19, "conduction_bottom_at": "Γ", "distance_to_the_next_conduction_band_eV": 1.16, "hole_mass_mₑ": 8.0, "hole_masses_by_direction_mₑ": {"at 9° from the normal to the ab plane": 3.4, "at 9° from a": 14, "along b": "over 50"}, "hole_density_of_states_mass_mₑ": 13, "effective_density_of_valence_states_at_300_K_per_cm3": 1.1e+21, "valence_top_at": "Γ", "distance_to_the_next_valence_band_eV": 0.01}, "structure": {"cell": {"a": 9.183, "b": 7.021, "c": 4.434, "beta": 109.47}, "sites": [["Ca", "4i", 0.3373, 0, 0.6474], ["Si", "2a", 0, 0, 0], ["F", "4i", 0.1127, 0, 0.7777], ["F", "4i", 0.4059, 0, 0.1948], ["F", "8j", 0.1168, 0.1705, 0.2411]], "relaxed_in": "r²SCAN", "starting_structure": "a calculated one from the Alexandria database"}, "ground_state": {"method": "r²SCAN", "program": "dft", "energy_above_hull_meV_per_atom": 16, "magnetic_order": "none"}, "notes_on_the_results": {"notes": ["Holes, whose edge lies at Γ: 3.36 mₑ at 9° from the normal to the ab plane, 13.8 at 9° from a and 140 along b, with a harmonic mean of 7.96. Their density-of-states mass, with all bands and valleys, is 12.6 mₑ. At the edge's own wavevector, the next band lies 0.09 eV lower. Among the states within 0.1 eV of the edge, that vertical distance falls to about 0.01 eV."]}, "run_times": {"this_property": ["r²SCAN single point with band energies, 2 runs (11 atoms, 75 k-points): 7 s (bands at 1 k-point) and 15 s (bands at 116 k-points) on 4 vCPUs (AMD EPYC).", "r²SCAN single point with band energies, 4 runs (11 atoms, 75 k-points): from 7 s (bands at 320 k-points) to 14 s (bands at 181 k-points) on 16 vCPUs, summing to 42 s.", "BoltzTraP2, band interpolation and Boltzmann transport (11 atoms, 5 bands, 554 irreducible k-points): 10 s on 4 vCPUs (AMD EPYC).", "Together these used 13 vCPU-minutes."]}}